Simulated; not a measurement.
{"formula": "PmScNpO6", "space_group": "P-31c", "property": "magnetic ground state among collinear orders", "method": {"name": "r²SCAN", "program": "our DFT code", "known_error": "On compounds of Ce, Yb and the actinides in our tests, it told rightly whether a magnet has a net moment or is an antiferromagnet in 29 of 41, and gave moments to 30 of 43 that have no magnetic order."}, "notes": ["The moments are spins alone, and a site's is that within a sphere whose radius is about 0.4 of its atom's shortest bond.", "The values with spin–orbit coupling rest on a further run, with no atom moved and the spins started along c. All the others leave it out. That run, and the one without it on the same k-points, are VASP's in r²SCAN, since our DFT code can't add it with our PAW files that hold 4f electrons in the core. VASP's hold them there too. A small change in an actinide's spin doesn't show that the coupling matters little.", "Pm is calculated as trivalent, with its 4f electrons held in the core, so their moment and levels are left out. Its PAW file is pslibrary's, regenerated with an added f projector that was set by agreement with VASP.", "A partly filled 5f shell has several states in r²SCAN, and a calculation can end in one that is up to 0.1 eV per atom above the lowest, with another gap and another ranking of the magnetic orders.", "The moments on neptunium are the spins alone, without the orbital moment, which opposes the spin and is usually as large or larger. The real moments on neptunium, and their order, may be quite different, or they may vanish.", "r²SCAN puts the filled 5f levels of neptunium too high and the empty ones too low, so the real gap may be much wider than r²SCAN's, as it was by 1.5 to 2 eV in our tests of three dioxides.", "With spin–orbit coupling a gap in r²SCAN is usually too narrow, so it needn't be nearer the real one than the gap without.", "The ground state's values with spin–orbit coupling are our DFT code's without it, plus the changes that VASP finds in r²SCAN, since our DFT code can't add it with our PAW files that hold 4f electrons in the core."], "caution": "Some of these results are doubtful; see the notes after them.", "values": {"magnetic_order_without_4f_moments": "ferromagnetic", "kind_of_order_is_decided_in_this_method": false, "net_moment_without_4f_moments_μB_per_formula_unit": 1.0, "magnetisation_without_4f_moments_T": 0.09, "site_moments_without_4f_moments_μB": {"Np": 1.01, "O": -0.04}, "with_spin_orbit": {"sizes_of_spin_moments_without_4f_moments_μB": {"Np": 0.97}, "net_spin_moment_without_4f_moments_μB_per_formula_unit": 0.94}, "without_it_on_the_same_k_points": {"sizes_of_spin_moments_without_4f_moments_μB": {"Np": 1.02}, "net_spin_moment_without_4f_moments_μB_per_formula_unit": 1.0}, "list_of_orders": [{"order": "parallel spins", "energy_meV_per_magnetic_atom": 0}, {"order": "spins opposed in none of the Np–Np pairs at 5.52 Å and half at 5.85 Å", "energy_meV_per_magnetic_atom": 0.0}, {"order": "spins opposed in none of the Np–Np pairs at 5.52 Å and all at 5.85 Å", "energy_meV_per_magnetic_atom": 0.1}, {"order": "spins opposed in 2/3 of the Np–Np pairs at 5.52 Å and 1/3 at 5.85 Å", "energy_meV_per_magnetic_atom": 0.3}]}, "structure": {"cell": {"a": 5.523, "c": 9.819}, "sites": [["Pm", "2b", 0, 0, 0], ["Sc", "2c", "1/3", "2/3", 0.25], ["Np", "2d", "2/3", "1/3", 0.25], ["O", "12i", 0.0067, 0.3595, 0.6392]], "relaxed_in": "r²SCAN", "starting_structure": "a calculated one from the Alexandria database"}, "ground_state": {"method": "r²SCAN", "program": "our DFT code", "energy_above_hull_meV_per_atom": 10}, "notes_on_the_results": {"notes": ["By their coarse meshes of k-points, the list's energies can be several meV off.", "The magnetic order is undecided, since the lowest states are too close to rank with confidence. One of them has opposed spins and no net moment, and the values are for another.", "This is the lowest state found from seven collinear starts. The list's distances and energies, per Np, are from rougher runs with fewer k-points, on the structure relaxed from parallel spins. The list leaves out further states, from +0.4 up.", "The ground state's band edges weren't searched for again with spin–orbit coupling, so its gap with that may be too wide."]}}